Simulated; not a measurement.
{"formula": "Zr2FeP", "space_group": "P2_1/m", "property": "magnetocrystalline anisotropy and orbital moments", "method": {"name": "r²SCAN with spin–orbit coupling, in the projected form, by second variation, summed by tetrahedra", "program": "dft", "known_error": "On 20 ferromagnetic metals in our tests, given their measured structures and orders, it had the measured easy direction for 16 and the anisotropy constant within a factor of two for 10, but another order can reverse its sign. r²SCAN has no unique form for spins that can tilt. On 60 random magnets with small cells, in the DFT code but with smearing, older PAW data and coarser k-meshes, the spin–orbit part in its multicollinear form, which we trust less, differed from the projected form's by a median of 21%, and had the other sign for 6. In the projected form, second variation came within 10% of self-consistent runs for 56 of the 58 of those that had both."}, "notes": ["The anisotropy is for 0 K, and includes the dipolar energy. We haven't tested the orbital moments against measurements.", "An element's sites are numbered as they come in the structure.", "The remaining notes are on the crystal's structure and ground state.", "r²SCAN puts the magnetic metals Cr, Fe and Co too low in energy beside many of their compounds, so one that has been made can seem unstable, most of all where that element is among its competing phases.", "r²SCAN can give a metal moments that are too large, or that the real one lacks, and can choose the wrong order."], "values": {"anisotropy_constant_MJ_per_m3": 0.62, "anisotropy_energy_meV_per_magnetic_atom": 0.26, "easy_axis": "[1 0 −0.36]", "hard_axis": "[1 0 0.96]", "direction_is_clear_of_the_k_point_error": true, "orbital_moments_μB": {"spins along [1 0 −0.36]": {"Zr1": -0.006, "Zr2": -0.005, "Fe": 0.056}, "spins along b": {"Zr1": -0.004, "Zr2": 0.003, "Fe": 0.053}}}, "structure": {"cell": {"a": 5.326, "b": 3.599, "c": 7.604, "beta": 109.69}, "sites": [["Zr", "2e", 0.2135, 0.25, 0.4257], ["Zr", "2e", 0.7178, 0.25, 0.931], ["Fe", "2e", 0.1287, 0.25, 0.7836], ["P", "2e", 0.6379, 0.25, 0.2861]], "relaxed_in": "r²SCAN", "starting_structure": "a calculated one from the Alexandria database"}, "ground_state": {"method": "r²SCAN", "program": "dft", "energy_above_hull_meV_per_atom": 124, "magnetic_order": "antiferromagnetic"}, "notes_on_the_results": {"notes": ["In the calculated order, spins are parallel out to 3.60 Å, and opposed in all of the Fe–Fe pairs at 4.36 Å and in all at 4.44 Å. The real crystal's pattern can be another.", "Spin–orbit coupling is added to the collinear state by second variation. In r²SCAN the spin moments within atomic spheres are Zr1 ±0.12, Fe ±2.13 μB.", "The easiest direction is [1 0 −0.36]. Spins along b cost 0.264 meV per magnetic atom more, and along [1 0 0.96], the hardest, 0.521. The barrier between the first two is K = 0.62 MJ/m³, to within about 0.02 from the k-points and how they are summed.", "In meV per magnetic atom, the energy along b less that along [1 0 −0.36] is made of +0.268 from spin–orbit coupling in second variation with smearing, +0.004 from removing the smearing and −0.009 from the dipolar fields between the atoms (without a sample's shape). Half the change in each element's spin–orbit energy is Zr +0.096, Fe +0.158, P +0.008. That splits what two elements cause together equally between them, and would add up to the first part if second order were exact.", "Orbital moments are means over a site's atoms, projected on orthogonalised (Löwdin) atomic orbitals, in second variation, and positive where parallel to the atom's spin.", "The dipolar part is summed over the spin density of the run without spin–orbit coupling. It leaves out each atom's field on itself, taking an atom to be all the points that lie nearest to it. With touching spheres as the atoms, it would be −0.010 meV per magnetic atom, in place of −0.009.", "In its projected form, r²SCAN sees the spin density only along the direction that is being tested, so a tilt of the spins away from that direction has no exchange field.", "The finest k-mesh has 8,640 points. The directions' energies are summed on it by tetrahedra, which have no smearing but converge more slowly with the k-mesh. The density, the spin and orbital moments and the elements' shares have a Gaussian smearing of 0.1 eV. The PAW data and the cutoff, of 561 eV, are the defaults of the DFT code."]}, "run_times": {"this_property": ["r²SCAN single point (8 atoms, 320 k-points, spin-polarised): 78 s on 4 vCPUs (Intel Xeon).", "NumPy and SciPy, dipolar sum over the spin density: 6 s on 4 vCPUs (Intel Xeon).", "r²SCAN single point with force-theorem magnetic anisotropy, continued from the converged state, 2 runs (8 atoms, 320 k-points, spin-polarised): 12 min (2,560-point k-mesh for the non-self-consistent bands) and 31 min (8,640-point k-mesh for the non-self-consistent bands) on 4 vCPUs (Intel Xeon).", "Together these used 3.0 vCPU-hours."]}}